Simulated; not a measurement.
{"formula": "Nd(HCO2)3", "space_group": "R3m", "property": "Pockels effect", "method": {"name": "r²SCAN perturbation theory for χ⁽²⁾, the Raman tensors, the Born charges and the vibrations at Γ, in a clamped cell at 0 K and at low optical frequency", "program": "Our DFT code, with our own scripts for combining those by Veithen, Gonze and Ghosez's formula", "known_error": "In our tests on ten bulk crystals with gaps over 1.5 eV in r²SCAN, a main entry was typically 16% from the measured one and 0.6 to 1.3 times it, but three or four times off against films of AlN and GaN, and other entries were rougher."}, "notes": ["r is in Voigt's notation, with x along a and z along c. Symmetry gives the entries that aren't listed, and all change sign in the inverted crystal.", "Each largest value is over all polarisations of the light and directions of the field. The field's sense, which isn't given, is the one that makes r positive, and its parts' signs follow that.", "A field E changes the refractive index n by −n³rE/2.", "The tests that give the known error had no compound of Nd.", "The remaining notes are on the crystal's structure and ground state.", "Nd is calculated as trivalent, with its 4f electrons held in the core, so their moment and levels are left out. Its PAW file is pslibrary's, regenerated with an added f projector that was set by agreement with VASP.", "The gap in r²SCAN is usually too narrow, but the 4f levels that are left out, above all Pr's and Tb's, can really lie inside a wide gap, and make the real one narrower still."], "caution": "Some of these results are doubtful; see the notes after them.", "structure": {"cell": {"a": 10.588, "c": 4.082}, "sites": [["Nd", "3a", 0, 0, 0], ["H", "9b", 0.1613, 0.8387, 0.4634], ["C", "9b", 0.1802, 0.8198, 0.2082], ["O", "9b", 0.1339, 0.8661, 0.983], ["O", "9b", 0.2485, 0.7515, 0.1628]], "relaxed_in": "r²SCAN", "starting_structure": "a measured one from the Crystallography Open Database"}, "values": {"largest_r_pm_per_V": 3.6, "largest_n3r_pm_per_V": 18.1, "largest_n3r_over_the_permittivity_along_the_field_pm_per_V": 2.49, "of_the_largest_r": {"light_polarised": "at θ = 64° from z and φ = −30° from x", "field": "at θ = 84° from z and φ = −30° from x", "electrons_part_pm_per_V": 0.88, "ions_part_pm_per_V": 2.72, "clamped_permittivity_along_the_field": 7.29, "vibrations_that_give_most": [{"frequency_cm-1": 232, "part_pm_per_V": 2.05, "kinetic_energy": "51% on O, 26% on Nd and 14% on C"}, {"frequency_cm-1": 164, "part_pm_per_V": 0.64, "kinetic_energy": "39% on O, 35% on C and 22% on H"}]}, "r_pm_per_V": {"r22": -2.67, "r51": -1.81, "r33": 1.11, "r13": -0.74}, "electrons_parts_pm_per_V": {"r22": -1.11, "r51": 0.01, "r33": 0.31, "r13": 0.01}, "ions_parts_pm_per_V": {"r22": -1.55, "r51": -1.82, "r33": 0.8, "r13": -0.75}, "refractive_indices_for_light_polarised": {"across c": 1.716, "along c": 1.7}}, "ground_state": {"method": "r²SCAN", "program": "our DFT code", "energy_above_hull_meV_per_atom": 122, "magnetic_order_without_4f_moments": "none"}, "notes_on_the_results": {"notes": ["The electrons' response keeps r²SCAN's own gap, which is about 4.7 eV on its k-mesh, though a mesh can miss the band edges. The cell is clamped, as above its acoustic resonances, so the part that a piezoelectric strain adds is left out.", "The product n³r is largest for about the same light and field as r.", "The ratio of n³r to the clamped permittivity along the field is largest for about the same light and field as r.", "The k-points, the basis and the real-space grids leave an error of up to about 5% of the largest entry of χ⁽²⁾ or of the Raman tensors. That is the program's own bound, whose part from the k-points was 2 to 25 times the true error in our tests."]}, "run_times": {"this_property": ["Our DFT code, r²SCAN DFPT Raman tensors and χ⁽²⁾ with their ground state (13 atoms, 4×4×4 k-mesh, 4×4×4 k-mesh for the field's response in a reduced basis): 2.8 min on 16 vCPUs (Intel Xeon).", "Our DFT code, r²SCAN DFPT Γ-point phonons, permittivity and Born charges with their ground state (13 atoms, 112 k-points): 5.6 min on 4 vCPUs (Intel Xeon 6975P-C).", "Together these used 67 vCPU-minutes."]}}